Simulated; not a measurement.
{"material": "amorphous Hf₈₈Ti₁₂ oxide", "family": "amorphous high-κ oxides", "design": {"base": "Hf", "second": "Ti", "second_percent": 12, "third": null, "third_percent": 0, "fourth": null, "fourth_percent": 0, "nitrogen": 0}, "nominal_atomic_percent": {"Hf": 29.33, "O": 66.67, "Ti": 4.0}, "method": "The learned potential PET-MAD-S 1.6 cooled 6 melts of about 99 atoms (starting temperature 4100 to 4400 K) at 90 to 97 K/ps, with its pressure corrected to DFT's, to 45% of their starting temperature, and then to 300 K in a few ps. r²SCAN+rVV10 then relaxed each glass's atoms and volume at 0 K. Springs kept the hot anions from pairing. So fast a quench leaves more disorder than a real glass has, and the composition may really crystallise or unmix. VASP then calculated the cells in r²SCAN+rVV10 at one k-point, without spin. A cell counts as relaxed if no force is over 0.15 eV/Å. A learned potential proposes how the ions follow a strain or a field, and directions in which it slides are pinned. That can leave one cell's modulus a fifth too high. The moduli are Voigt's averages, an upper bound. Neighbours are counted within 1.32 times the cation's usual distance to its three nearest anions, and their means are over the cations. The mean bond length averages each kind of bond's median. The formation energy is from the elements' crystals and molecules, whose runs had their own cutoff and k-meshes, with no correction. The electrons' responses are plain r²SCAN's. The spectrum is of independent electrons on a finer mesh, with the empty bands raised by HSE06's shift. Tauc's line is fitted where α is 30,000 to 200,000 per cm, and no gap is given where it ends well below the cells' lowest transitions. The index is at 633 nm, from ε∞ in a finite field, with that spectrum's dispersion.", "check_against_measurements": {"summary": "Against measurements on dense films and bulk glasses of oxides and oxynitrides, this method's mean error, and its root-mean-square error in a change, were: density 1% low and 5% (45 cases); Young's modulus 18% low and 21% (29 cases); index 1% high and 3% (34 cases); dielectric constant κ 3% low and 37% (76 cases); Tauc gap 13% low and 23% (31 cases, and 1 with no value). Over amorphous materials of all sorts, they were 1% high and 2% for 50 bond lengths, and 1% high and 13% for 53 coordination numbers. No formation energy or thermal conductivity was compared.", "properties": {"density": {"bar": "met", "least_change_taken_as_resolved": "12%"}, "Young's modulus": {"bar": "missed, with an error in a change of 21% (23% among films), against a bar of 11% and 64% for predicting no change", "least_change_taken_as_resolved": "26%"}, "refractive index": {"bar": "missed, with an error in a change of 4.1% among films, against a bar of 3.5% and 19% for predicting no change", "least_change_taken_as_resolved": "7%"}, "dielectric constant κ": {"bar": "missed, with an error in a change of 37% (45% among films), against a bar of 15% and 90% for predicting no change", "least_change_taken_as_resolved": "57%"}, "Tauc gap": {"bar": "missed, with an error in a change of 23%, against a bar of 9% and 39% for predicting no change", "least_change_taken_as_resolved": "26%"}, "mean bond length": {"bar": "missed, with an error in a change of 2.7% among films, against a bar of 2% and 22% for predicting no change", "least_change_taken_as_resolved": "4%"}, "mean coordination number": {"bar": "missed, with an error in a change of 13% (15% among films), against a bar of 10% and 69% for predicting no change", "least_change_taken_as_resolved": "17%"}}}, "density_g_per_cm3": {"mean": 8.941, "standard_error": 0.153, "cells": 6}, "youngs_modulus_gpa": {"mean": 152.602, "standard_error": 7.995, "cells": 6}, "refractive_index": {"mean": 2.153, "standard_error": 0.015, "cells": 4}, "static_dielectric_constant": {"mean": 21.388, "standard_error": 1.056, "cells": 4}, "tauc_gap_ev": {"mean": 4.253, "standard_error": 0.046, "cells": 4}, "mean_coordination": {"mean": 6.374, "standard_error": 0.072, "cells": 6}, "mean_bond_length_angstrom": {"mean": 2.092, "standard_error": 0.004, "cells": 6}, "formation_energy_ev_per_atom": {"mean": -3.685, "standard_error": 0.005, "cells": 6}, "reuss_lower_bound_on_youngs_modulus_gpa": 141.159, "neighbours": {"Hf": {"O": {"number": 6.511, "median_distance_angstrom": 2.11}}, "O": {"Hf": {"number": 2.861, "median_distance_angstrom": 2.11}, "Ti": {"number": 0.326, "median_distance_angstrom": 1.933}}, "Ti": {"O": {"number": 5.375, "median_distance_angstrom": 1.933}}}, "spectrum": {"note": "Near and below the gap it includes the defect states that so fast a quench leaves.", "photon_energy_ev": [3.3, 3.8, 4.3, 4.8, 5.3, 5.8, 6.3, 6.8, 7.3], "epsilon_2": [0.0, 0.0, 0.003, 0.141, 0.683, 1.251, 1.73, 2.581, 3.771]}, "notes_on_the_results": {"remarks": ["HSE06's highest filled and lowest empty levels at Γ, which may be a defect's, lie 4.15, 4.58, 4.54, 4.47 eV apart in the cells. It puts the six levels on each side of the gap 1.24 eV further apart, on average, than r²SCAN does.", "Tauc's line is fitted to the cells' mean r²SCAN spectrum of independent electrons, raised by that much, where α is 30,000 to 200,000 cm⁻¹. α first reaches 10,000 cm⁻¹ at 4.75 eV and 100,000 cm⁻¹ at 5.55 eV.", "The cells' own indices are 2.187, 2.159, 2.114, 2.150, and those cells' mean density is 9.092 g/cm³."]}, "run_times": ["melt and quench on the learned potential PET-MAD-S 1.6 (with VASP's single points, to correct its pressure), 6 runs (99 atoms): 4,747 to 7,770 s each on 4 vCPUs (AMD EPYC).", "r²SCAN+rVV10 relaxation in VASP, 6 runs (99 atoms): 330 to 4,049 s each on 16 vCPUs (AMD EPYC, Intel Xeon).", "r²SCAN response to a field in VASP, 4 runs (99 atoms): 1,627 to 2,556 s each on 16 vCPUs (AMD EPYC).", "r²SCAN+rVV10 force constants in VASP, 4 runs (99 atoms): 710 to 2,202 s each on 16 vCPUs (AMD EPYC, Intel Xeon).", "r²SCAN+rVV10 elastic constants in VASP, 6 runs (99 atoms): 1,058 to 2,386 s each on 16 vCPUs (AMD EPYC, Intel Xeon).", "HSE06 levels in VASP, 4 runs (99 atoms): 176 to 310 s each on 16 vCPUs (AMD EPYC, Intel Xeon).", "r²SCAN optical spectrum in VASP, 4 runs (99 atoms): 603 to 1,171 s each on 16 vCPUs (AMD EPYC, Intel Xeon)."]}